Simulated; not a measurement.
{"formula": "Rb2AgU3Se8", "space_group": "Cm", "property": "magnetic ground state among collinear orders", "method": {"name": "r²SCAN+rVV10", "program": "dft", "known_error": "On compounds of Ce, Yb and the actinides in our tests, it told rightly whether a magnet has a net moment or is an antiferromagnet in 29 of 41, and gave moments to 30 of 43 that have no magnetic order. Its competing phases and elements may have used any of our builds. Put on one zero, their energies agreed within 0.13 meV per atom in nine of ten, but about one magnetic run in fifty ended in another state."}, "notes": ["The moments are spins alone, and a site's is that within a sphere whose radius is about 0.4 of its atom's shortest bond.", "A label such as U2 counts that element's sites, in the structure's order.", "The values with spin–orbit coupling rest on a further run, with no atom moved and the spins started along c. All the others leave it out. A small change in an actinide's spin doesn't show that the coupling matters little.", "The polarisation is averaged over about 0.1 eV.", "A partly filled 5f shell has several states in r²SCAN, and a calculation can end in one that is up to 0.1 eV per atom above the lowest, with another gap and another ranking of the magnetic orders. An order of the 5f electrons can distort a crystal far more here than it really does: in our tests it strained a cubic one by 3.5%.", "The moments on uranium are the spins alone, without the orbital moment, which opposes the spin and is usually as large or larger. The real moments on uranium, and their order, may be quite different, or they may vanish.", "r²SCAN+rVV10 can give a metal moments that are too large, or that the real one lacks, and can choose the wrong order."], "caution": "Some of these results are doubtful; see the notes after them.", "structure": {"cell": {"a": 14.389, "b": 8.158, "c": 8.413, "beta": 106.51}, "sites": [["Rb", "2a", 0, 0, 0], ["Rb", "2a", 0.3359, 0, 0.0058], ["Ag", "2a", 0.4562, 0, 0.5257], ["U", "2a", 0.9168, 0, 0.49], ["U", "4b", 0.1694, 0.2527, 0.4978], ["Se", "2a", 0.1131, 0, 0.6887], ["Se", "2a", 0.2129, 0, 0.31], ["Se", "2a", 0.6411, 0, 0.7084], ["Se", "2a", 0.7195, 0, 0.2974], ["Se", "4b", 0.3659, 0.2531, 0.6805], ["Se", "4b", 0.4744, 0.2546, 0.3072]], "relaxed_in": "r²SCAN+rVV10", "starting_structure": "a calculated one from the Alexandria database"}, "values": {"magnetic_order": "ferromagnetic", "kind_of_order_is_decided_in_this_method": false, "net_moment_μB_per_formula_unit": 5.0, "magnetisation_T": 0.12, "site_moments_μB": {"Ag": -0.03, "U2": 1.8, "U1": 1.8, "Se1": -0.08, "Se4": -0.09, "Se6": -0.09, "Se2": -0.1, "Se5": -0.1, "Se3": -0.1}, "spin_polarisation_at_fermi_level_percent": 100, "whole_band_gap_of_the_insulating_spin_eV": 1.66, "with_spin_orbit": {"sizes_of_spin_moments_μB": {"U": 1.65}, "net_spin_moment_μB_per_formula_unit": 4.7}, "without_it_on_the_same_k_points": {"sizes_of_spin_moments_μB": {"U": 1.79}, "net_spin_moment_μB_per_formula_unit": 5.0}}, "ground_state": {"method": "r²SCAN+rVV10", "program": "dft", "energy_above_hull_meV_per_atom": 68}, "notes_on_the_results": {"notes": ["By their coarse meshes of k-points, the list's energies can be several meV off.", "The runs in the list of orders had another structure, spin state or filling of the orbitals than the ground state, so their energies don't measure the coupling of its spins.", "The crystal's relaxation began in space group R3m with 14 atoms in the primitive cell, and didn't keep that symmetry.", "The magnetic order is undecided, since an order that lay near or below parallel spins in rougher runs has no final run on this structure. The values are for the lowest that has one.", "This is the lowest state found from 13 collinear starts. The list's distances and energies, per U, are from rougher runs with fewer k-points, on one structure from earlier in the search, far from the final one. With the full k-points, the best other state (spins opposed in 2/3 of the pairs at 4.09 Å, none at 4.14 Å and 1/3 at 8.75 Å) lies 21 meV per U higher. Relaxing the crystal in its magnetic order failed or led to another order, so its structure is not its own minimum. The list leaves out further states, from +19.2 up.", "Parallel spins gain 118 meV per U by a distortion that changes the crystal's symmetry, to which an opposed order led. Much of that gain may come from another filling of the f orbitals, and not from the atoms' moves.", "Another order, which lay 0.1 meV per U below parallel spins in the rougher runs, has no final run on this state's structure. So their lead may be smaller.", "It is a half-metal, with its gap in the minority spin. r²SCAN puts the filled 5f levels of uranium too high and the empty ones too low, which can close a gap, and then makes its magnetic order and spin polarisation unreliable.", "The ground state's bands, in r²SCAN+rVV10, touch or overlap only slightly, and that functional can close a real gap."]}}